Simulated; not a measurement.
{"formula": "MgSn3Te4", "space_group": "P4/mmm", "property": "band gap", "method": {"name": "HSE06, without phonons or spin–orbit coupling, but for the values that name the coupling", "program": "dft", "known_error": "In our tests HSE06 closed several narrow gaps, of up to 0.3 eV, and an optical one of 0.75 eV. A zero can also be false where the real crystal has a lower symmetry."}, "notes": ["The calculation keeps the crystal's symmetry, so it could miss a gap that needs orbitals or charges to order, or atoms to pair."], "values": {"band_gap_eV": 0.0, "band_gap_with_spin_orbit_eV": 0.0}, "structure": {"cell": {"a": 4.432, "c": 12.427}, "sites": [["Mg", "1a", 0, 0, 0], ["Sn", "1b", 0, 0, 0.5], ["Sn", "2h", 0.5, 0.5, 0.2464], ["Te", "1c", 0.5, 0.5, 0], ["Te", "1d", 0.5, 0.5, 0.5], ["Te", "2g", 0, 0, 0.2389]], "relaxed_in": "r²SCAN+rVV10", "starting_structure": "a calculated one from the Alexandria database"}, "ground_state": {"method": "r²SCAN+rVV10", "program": "dft", "energy_above_hull_meV_per_atom": 32, "band_gap_eV": 0.0, "band_gap_with_spin_orbit_eV": 0.0, "magnetic_order": "none"}, "notes_on_the_results": {"notes": ["The valence and conduction bands overlap, by at least 0.13 eV.", "When HSE06 is made self-consistent with spin–orbit coupling, any gap is still under 0.05 eV."]}, "run_times": {"this_property": ["HSE06 single point with band energies (8 atoms, 72 k-points, bands at 3 k-points): 25 s on 16 vCPUs (AMD EPYC).", "HSE06+SOC single point with band energies (8 atoms, 72 k-points, bands at 1 k-point): 4.8 min on 32 vCPUs (AMD EPYC).", "Together these used 2.7 vCPU-hours."]}}